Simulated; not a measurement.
{"material": "amorphous Ga₂O₃", "defect": "Zn in place of Ga", "method": "These results are calculated by density functional theory, in the hybrid HSE06 unless a key names another functional. The film is modelled by 6 periodic cells, with no surface, which were chosen from 8 for a low energy and a wide gap. First the learned potential PET-MAD-S 1.6 quenched them from the melt at about 50 K/ps, with springs to keep hot anions from pairing. r²SCAN then aged each by keeping whichever of over 100 local disturbances lowered it, and r²SCAN+rVV10 relaxed it to zero stress. Plain r²SCAN then relaxed its atoms once more. Each site is a random Ga atom of a cell. The film only relaxes about the defect, and isn't melted or annealed with it, so an impurity that was there during growth may be bonded otherwise. Our plane-wave PAW DFT code relaxed each charge at fixed volume and spin, first in r²SCAN (500 eV) from distorted starts and from the neighbouring charges' structures, and then in HSE06 (450 eV) from the best of those, at the k-point (¼, ¼, ¼), with Γ too for the band edges. Spin–orbit coupling and zero-point motion are left out. Charged cells have Kumagai and Oba's correction, and vertical levels that of Gake et al., both in our own code, with the film's dielectric constants from perturbation theory in r²SCAN, at Γ in one to three of its cells.", "known_error": "In our tests, mostly on vacancies, H and main-group guests in oxides and nitrides, a site's thermodynamic level in HSE06 moved by 0.05 eV in VASP at the same structures (root mean square), by 0.2 in a cell four times as large, and by 0.2 with 60% more starts, which moved a mean of six sites by 0.1. Most hardly moved, and a few by 1 eV or more. Those starts moved HSE06's vertical levels by 0.4 eV, and formation energies in both HSE06 and r²SCAN by 0.2, apart from two sites in Si₃N₄. Where we compared them, HSE06's gaps of such cells lay from about 1.5 eV under measured ones (SiO₂ and AlN) to about 1 over (Nb₂O₅), so whether a level near an edge is in a real film's gap isn't settled.", "check_against_measurements": "In HSE06, eleven vertical levels in amorphous oxides were 0.9 eV from measured absorption, photoemission and detrapping energies (root mean square), which misses our bar of 0.6, though an absorption also has the attraction that these leave out. The error in a change was 1.2 eV, against 2.1 for predicting none. HSE06's thermodynamic levels in two silicate glasses failed against redox potentials in melts: under 80% of pairs were in order, and changes were worse than predicting none. A melt compensates each charge and these cells don't, and the errors follow the defect's charge, by about 1 eV for each unit.", "definitions": "A level is the Fermi level at which two relaxed charges are equal in energy, whatever barrier lies between them. A vertical level keeps the atoms of its first charge, and has no attraction between electron and hole. Each method's edges are its own highest filled and lowest empty levels of the same cell with nothing added. They can be tail states, and they and the film's own traps can lie on the miscoordinated atoms that a fast quench leaves. U is the level at which a charge gains an electron less that at which it loses one. It is given only at sites where every carrier is on or beside the defect, and the spin on the Zn changes in both steps with no bond between anions made or broken, so its mean needn't be the difference of the mean levels. A carrier counts as spread if under about half of it lies in a sphere of 15 atoms' volume. So small a cell can't hold a shallow, hydrogen-like state. A state with no unpaired electron is spin-restricted. Each method has its own state of each charge, which is the lowest that it found, except that one with a spread carrier has to be 0.7 eV lower to count, and one with a carrier trapped elsewhere 0.5 eV. Charges that weren't tried can be lower, as the film itself can trap further carriers. A bond is any contact within 0.45 Å of the covalent radii's sum that no third atom bridges at over 80°. Formation energies have the Fermi level at the method's own valence edge, and exchange atoms with hcp Zn and α-Ga. They leave out what the glass itself gained, where undoing the defect shows a gain. If the Zn held all the change, its formal valence would be the charge plus 3. An atom's spin or share is that in its Voronoi cell.", "charges_tried": ["0", "−1"], "site": "5 of 6", "place_angstrom": [9.72, 4.22, 1.78], "bonds_of_the_Ga_that_was_there_in_r2scan": "O at 1.89, O at 1.91, O at 1.94, O at 1.95, O at 1.98 Å", "the_host_cells_atoms_by_number_of_bonds_in_r2scan": {"Ga": {"4": 17, "5": 22, "6": 3}, "O": {"2": 1, "3": 54, "4": 8}}, "structure_before_relaxing_made_from_the_r2scan_host": {"lattice_angstrom": [[10.882, 0.037, -0.084], [0.038, 10.499, -0.013], [-0.081, -0.012, 10.532]], "positions_angstrom": {"Ga1": [6.39, 2.27, 8.42], "Ga2": [7.03, 3.82, 4.78], "Ga3": [2.25, 4.35, 4.91], "Ga4": [0.13, 8.71, 8.74], "Ga5": [3.5, 2.39, 10.21], "Ga6": [4.71, 9.32, 2.86], "Ga7": [4.74, 5.57, 3.38], "Ga8": [6.81, 8.85, 5.44], "Ga9": [7.49, 9.39, 2.06], "Ga10": [9.65, 9.71, 4.56], "Ga11": [5.75, 0.45, 0.28], "Ga12": [3.3, 2.16, 6.96], "Ga13": [8.71, 1.4, 6.09], "Ga14": [6.18, 3.78, 1.15], "Ga15": [8.01, 6.52, 3.33], "Ga16": [10.08, 4.19, 5.67], "Ga17": [5.25, 7.58, 8.38], "Ga18": [0.63, 6.13, 3.08], "Ga19": [3.73, 9.44, 6.24], "Ga20": [4.33, 2.37, 3.46], "Ga21": [3.18, 7.29, 1.44], "Ga22": [5.77, 1.2, 5.47], "Ga23": [9.52, 2.74, 8.77], "Ga24": [3.07, 5.84, 9.56], "Ga25": [6.02, 7.25, 0.77], "Ga26": [4.87, 4.76, 6.8], "Ga27": [2.9, 10.19, 8.76], "Ga28": [0.58, 1.2, -0.06], "Ga29": [8.49, 0.08, 9.2], "Ga30": [8.65, 1.69, 1.49], "Ga31": [2.4, 0.4, 1.94], "Ga32": [0.32, 1.85, 3.88], "Ga33": [8.45, 7.88, 9.49], "Ga34": [7.88, 5.08, 9.71], "Ga35": [0.38, 5.89, -0.16], "Ga36": [10.35, 8.97, 1.28], "Ga37": [7.83, 6.4, 6.58], "Ga38": [0.29, 7.05, 6.09], "Ga39": [1.63, 9.01, 3.83], "Ga40": [1.24, 3.59, 8.26], "Ga41": [2.48, 4.13, 1.76], "O42": [3.3, 8.77, 4.62], "O43": [4.2, 0.75, 2.54], "O44": [6.68, 0.57, 9.2], "O45": [1.09, 10.23, 9.18], "O46": [3.31, 4.25, 0.1], "O47": [1.93, 6.86, 0.17], "O48": [5.47, 10.03, 6.07], "O49": [6.59, 7.87, 9.62], "O50": [7.78, 3.4, 8.97], "O51": [6.71, 4.86, 6.34], "O52": [6.95, 1.89, 6.66], "O53": [4.81, 3.92, 2.36], "O54": [4.06, 1.87, 5.28], "O55": [8.02, 7.46, 4.92], "O56": [10.19, 2.4, 2.28], "O57": [9.59, 5.05, 0.06], "O58": [0.23, 2.86, 9.76], "O59": [0.67, 10.34, 1.18], "O60": [6.36, 7.61, 6.83], "O61": [7.96, 3.42, 1.56], "O62": [9.43, 1.32, -0.16], "O63": [10.18, 0.94, 4.99], "O64": [4.86, 3.08, 7.71], "O65": [0.5, 3.53, 4.64], "O66": [2.97, 9.03, 2.12], "O67": [3.84, 8.72, 7.99], "O68": [7.64, 7.46, 1.82], "O69": [0.21, 8.63, 5.06], "O70": [11.5, 7.93, 2.47], "O71": [10.33, 7.66, 10.18], "O72": [4.34, 5.92, 8.11], "O73": [3.88, 0.43, 10.1], "O74": [8.68, 3.15, 5.12], "O75": [9.2, 9.07, 8.25], "O76": [1.01, 7.71, 7.57], "O77": [4.12, 4.98, 5.07], "O78": [0.69, 4.83, 1.65], "O79": [2.37, 3.75, 6.66], "O80": [9.24, 1.18, 7.84], "O81": [6.21, 2.33, 4.04], "O82": [9.22, -0.9, 2.78], "O83": [6.7, 5.23, 3.6], "O84": [2.81, 5.82, 2.65], "O85": [6.5, 5.37, 0.25], "O86": [10.45, 3.56, 7.34], "O87": [1.27, 6.02, 4.84], "O88": [5.7, 9.27, 1.15], "O89": [4.94, 7.18, 2.47], "O90": [2.6, 3.2, 3.38], "O91": [2.5, 2.25, 8.68], "O92": [1.51, 0.41, 3.61], "O93": [8.66, 9.34, 0.27], "O94": [6.35, 9.35, 3.68], "O95": [9.68, 5.94, 6.08], "O96": [2.8, 0.35, 7.02], "O97": [7.14, 0.73, 1.64], "O98": [4.34, 7.11, -0.1], "O99": [8.36, 6.29, 8.43], "O100": [9.62, 5.59, 3.08], "O101": [5.41, 2.44, 10.53], "O102": [2.17, 1.97, 0.94], "O103": [1.34, 5.28, 8.9], "O104": [8.18, 10.11, 5.59], "Zn105": [9.72, 4.22, 1.78]}}, "gap_in_hse06_ev": 3.75, "gap_in_r2scan_ev": 2.52, "levels": [{"charges": "0/−1", "above_valence_edge_in_hse06_ev": 1.34, "below_conduction_edge_in_hse06_ev": 2.41, "above_valence_edge_in_r2scan_ev": 0.65, "notes_on_hse06": ["Here a carrier lies mainly on the film's atoms beyond the defect's first neighbours at charge 0, in a trap that the film has anyway or that the defect made."]}], "states_in_hse06": [{"charge": "0", "unpaired_electrons": 1, "carriers": "some trapped elsewhere in the film", "lowest_of_the_charges_tried_at_fermi_levels": "below 1.34 eV", "formation_energy_in_r2scan_ev": 2.43, "bonds_of_the_added_Zn": "O at 1.95, O at 1.96, O at 1.99, O at 2.10, O at 2.24 Å", "atoms_with_most_spin": [{"atom": "O45", "spin": 0.49, "from_the_added_atom_angstrom": 6.2, "bonds": "Ga at 1.84, Ga at 1.85 Å"}, {"atom": "O59", "spin": 0.47, "from_the_added_atom_angstrom": 5.0, "bonds": "Ga at 1.92, Ga at 1.96, Ga at 2.14 Å"}], "other_minima": [{"uncorrected_energy_over_this_in_hse06_ev": 0.38, "unpaired_electrons": 1}, {"uncorrected_energy_over_this_in_hse06_ev": 0.74, "unpaired_electrons": 1}, {"uncorrected_energy_over_this_in_hse06_ev": 1.02, "unpaired_electrons": 1, "carriers": "on or beside the defect"}], "unpaired_electrons_tried_in_either_method": [1], "starts": {"HSE06": 4, "r²SCAN": 10}, "largest_force_ev_per_angstrom": 0.01, "relaxed_positions_of_atoms_that_moved_over_0.15_angstrom": {"Ga4": [0.09, 8.56, 8.72], "Ga28": [0.33, 1.67, 0.54], "Ga31": [2.6, 0.36, 1.71], "O45": [1.12, 9.97, 9.28], "O56": [10.31, 2.21, 2.12], "O59": [0.77, 10.31, 0.8], "O61": [7.85, 3.42, 1.69], "O73": [3.71, 0.38, 10.33], "O92": [1.45, 0.38, 3.3], "O102": [2.16, 2.1, 1.05]}}, {"charge": "−1", "unpaired_electrons": 0, "lowest_of_the_charges_tried_at_fermi_levels": "above 1.34 eV", "formation_energy_in_r2scan_ev": 3.08, "correction_included_in_hse06_ev": 0.18, "bonds_of_the_added_Zn": "O at 1.96, O at 1.97, O at 2.00, O at 2.08, O at 2.21 Å", "unpaired_electrons_tried_in_either_method": [0], "starts": {"HSE06": 1, "r²SCAN": 8}, "largest_force_ev_per_angstrom": 0.02, "relaxed_positions_of_atoms_that_moved_over_0.15_angstrom": {"Ga28": [0.34, 1.59, 0.53], "O42": [3.16, 8.66, 4.75], "O45": [1.14, 10.02, 9.17], "O56": [10.29, 2.22, 2.15], "O61": [7.86, 3.42, 1.68], "O76": [0.93, 7.53, 7.54], "O102": [2.18, 2.06, 1.07]}}]}